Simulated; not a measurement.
{"formula": "V2CrSi6", "space_group": "C222", "property": "magnetic moments under pressure", "method": {"name": "r²SCAN, from cells of slightly less and more volume with the shape and atoms relaxed, at 0 K", "program": "dft", "known_error": "In our tests of r²SCAN on three strongly magnetic metals, the net moment's fall with pressure was within 12% of the measured one in two of them, but three times too small in YFe₂, and in 29 crystals whose d ln m/d ln V was 1 or more, another meta-GGA found no magnetic order in half, and typically differed by a factor of two in the rest."}, "notes": ["The remaining notes are on the crystal's structure and ground state.", "r²SCAN puts the magnetic metals Cr, Fe and Co too low in energy beside many of their compounds, so one that has been made can seem unstable, most of all where that element is among its competing phases.", "r²SCAN can give a metal moments that are too large, or that the real one lacks, and can choose the wrong order."], "structure": {"cell": {"a": 4.472, "b": 7.792, "c": 6.336}, "sites": [["V", "4k", 0.25, 0.25, 0.6692], ["Cr", "2a", 0, 0, 0], ["Si", "4g", 0, 0.3363, 0], ["Si", "8l", 0.2464, 0.4182, 0.3329]], "relaxed_in": "r²SCAN", "starting_structure": "a calculated one from the Alexandria database"}, "values": {"log_moment_slope_with_log_volume": 2.42, "hydrostatic_bulk_modulus_GPa": 185}, "ground_state": {"method": "r²SCAN", "program": "dft", "energy_above_hull_meV_per_atom": 16, "magnetic_order": "ferromagnetic"}, "notes_on_the_results": {"notes": ["With 2% less and more volume (steps of 0.02 in ln V), and the shape and atoms relaxed, in the same magnetic order, the pressure changes by +3.87 and −3.53 GPa, which is a bulk modulus of 185 GPa. Each 1% of volume changes a by 0.34%, b by 0.37% and c by 0.29%.", "The integral of the spin density's size, which is 0.28 μB per atom, changes by −5.23% when squeezed and by +4.47% when stretched, so d ln m/d ln V is 2.42. The net moment changes by −0.058 and +0.039 μB per formula unit."]}, "run_times": {"this_property": ["r²SCAN relaxation in a fixed cell, 6 runs (9 atoms, 768 k-points, spin-polarised): from 16 s (2 steps) to 36 s (3 steps) on 16 vCPUs (AMD EPYC), summing to 2.6 min."]}}